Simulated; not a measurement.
{"formula": "Y5Si2Sb2", "space_group": "Cmce", "property": "orbital make-up of the electronic states", "method": {"name": "r²SCAN+rVV10, with Löwdin's projections of the states", "program": "our DFT code", "known_error": "In our tests on 61 crystals, our DFT code and VASP agreed within 0.05 eV on a centre and 1 point on a share nine times in ten, but another choice of orbitals often changes a share by 10 to 60% of itself, and typically moves a centre by 0.1 eV, or by 0.3 for an early metal's d and 0.7 for a metal's p."}, "notes": ["Our DFT code projects the states on free atoms' orbitals, made orthogonal by Löwdin's method, and our own script averages over energy, so counts and shares are approximate.", "A shell's centre is the mean energy of the middle 80% of its filled states, over all its element's atoms, and its marks are the means around their 10% and 90% points. Its count includes its share of the bonds, so a formally empty shell has one too.", "Energies are from the Fermi level, and states are counted down to −17 eV. A shell may have gaps between its marks, so its centre is a mean and needn't be a level. Weight in a distant band can pull a mark far out, and the centre too.", "Densities of states are of both spins, and are converged to about 5%, except beside narrow peaks and in dips. Those at the Fermi level are averaged over about 0.1 eV, so beside a steep edge they take in its tail.", "The rest of the states lies in shells that aren't named, such as most elements' outer s, or in no orbital, as between the atoms. Most metals' empty p shells aren't projected on, so their neighbours' counts and shares take in part of that weight.", "The d shell of Y is wide enough to take in part of the neighbours' states, so its weight in the filled states and at the Fermi level can be too high.", "These states are calculated without spin–orbit coupling, which would split Sb 5p."], "values": {"filled_shells": {"Y 4d": {"electrons_per_atom": 2.1, "centre_eV": -2.46, "lower_mark_eV": null, "upper_mark_eV": -0.4}, "Si 3p": {"electrons_per_atom": 3.1, "centre_eV": -2.41, "lower_mark_eV": -4.2, "upper_mark_eV": -1.3}, "Sb 5s": {"electrons_per_atom": 1.5, "centre_eV": -9.77, "lower_mark_eV": -10.3, "upper_mark_eV": -8.4}, "Sb 5p": {"electrons_per_atom": 3.9, "centre_eV": -2.91, "lower_mark_eV": -4.3, "upper_mark_eV": -1.6}}, "states_at_the_fermi_level_per_eV_per_atom": 0.7, "mean_states_per_eV_per_atom_in_ranges_from_the_fermi_level": {"−1.5 to 0 eV": 0.32, "−0.3 to 0 eV": 0.42, "0 to 0.3 eV": 0.85, "0 to 1.5 eV": 0.67}, "shares_at_the_fermi_level_percent": {"Y 4d": 88, "Si 3p": 3, "Sb 5p": 2, "the rest": 7}, "states_at_the_fermi_level_per_eV_per_atom_of_its_element": {"Y 4d": 1.11, "Si 3p": 0.09, "Sb 5s": 0.01, "Sb 5p": 0.072}}, "structure": {"cell": {"a": 15.071, "b": 7.841, "c": 7.862}, "sites": [["Y", "4a", 0, 0, 0], ["Y", "16g", 0.1265, 0.1662, 0.3344], ["Si", "8f", 0, 0.1325, 0.6314], ["Sb", "8d", 0.2053, 0, 0]], "relaxed_in": "r²SCAN+rVV10", "starting_structure": "a calculated one from the Materials Project"}, "ground_state": {"method": "r²SCAN+rVV10", "program": "our DFT code", "energy_above_hull_meV_per_atom": 0, "magnetic_order": "none"}, "notes_on_the_results": {"notes": ["Part of Y 4d lies far down, among the s bands, which pull its lower mark down to −6.9 eV, so that isn't given as a value.", "Within 1.5 eV of the Fermi level the density of states, per eV and atom and averaged over about 0.1 eV, is highest (0.87) at +0.15 eV. It stays above half of that from −0.13 to +0.68 eV. Within 1.5 eV of the Fermi level it is lowest (0.045) at −1.00 eV."]}, "run_times": {"this_property": ["Our DFT code, r²SCAN+rVV10 single point with density of states (18 atoms, 5×5×5 k-mesh, 900-point k-mesh for the density of states): 61 s on 16 vCPUs (AMD EPYC)."]}}